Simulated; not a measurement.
{"formula": "Mg6In5Al", "space_group": "Immm", "property": "optical response and colour of a metal", "method": {"name": "r²SCAN", "program": "dft", "known_error": "In our tests on 21 metals, its reflectance near 633 nm missed the measured one by 4 percentage points in the median, but by 19 to 28 in copper, TiN and AuAl₂, and in an earlier test by 38 in VN."}, "notes": ["The spectrum is that of independent particles, without local fields or spin–orbit coupling. The free electrons' damping isn't calculated, but taken as 0.1 eV. The transitions between bands are smeared by 0.1 eV, and their lifetimes, which would smooth peaks and dips, are left out.", "A reflectance is a flat surface's at normal incidence, and the colour is that of its mirror reflection in daylight. They and ε are means over polarisations. The film is free-standing and has that mean ε, and the sunlight is AM1.5G. The sphere is far smaller than the wavelength, and a value for a range is a mean over photon energy.", "The lowest plasmon is taken as the first energy at which ε₁ rises through zero with an ε₂ under 2, or under 5 if that zero is sharp. The strongest peak of energy loss can lie far higher. Over 8 eV ε₁ often grazes zero, so the plasmon can be many eV wide, and another zero could have counted. Its energy hasn't been tested against measurement."], "structure": {"cell": {"a": 4.492, "b": 8.702, "c": 13.522}, "sites": [["Mg", "4g", 0, 0.2522, 0], ["Mg", "8l", 0, 0.2478, 0.3353], ["In", "2b", 0, 0.5, 0.5], ["In", "4i", 0, 0, 0.1683], ["In", "4j", 0.5, 0, 0.3407], ["Al", "2c", 0.5, 0.5, 0]], "relaxed_in": "r²SCAN", "starting_structure": "a calculated one from the Alexandria database"}, "values": {"unscreened_plasma_energy_of_free_electrons_eV": 8.79, "least_unscreened_plasma_energy_over_polarisations_eV": 8.2, "polarisation_of_plasmon_and_onset": "along a", "lowest_plasmon_eV": 11.76, "interband_onset_eV": null, "reflectance_percent": {"450 nm": 85, "550 nm": 84, "633 nm": 81, "650 nm": 80}, "permittivity_at_633_nm": {"ε1": -30, "ε2": 36}, "interband_ε2": {"0.5 eV": 25, "0.75 eV": 9.9, "1 eV": 10, "1.25 eV": 41, "1.5 eV": 22, "2 eV": 32, "3 eV": 6.5, "5 eV": 1.2}, "plasmonic_quality_−ε1/ε2_at_633_nm": 0.83, "colour_CIELAB": {"L*": 93, "a*": -1, "b*": -1, "C*": 1}, "sunlight_absorbed_by_an_opaque_piece_percent": 17, "daylight_through_a_10_nm_film_percent": 12, "width_of_hyperbolic_range_eV": 0.0, "absorption_of_a_small_sphere_in_water_um2_per_um3": {"400 to 700 nm": 5.3, "700 to 1350 nm": 3.0}, "mean_interband_ε2_from_800_to_2500_nm": 20}, "ground_state": {"method": "r²SCAN", "program": "dft", "energy_above_hull_meV_per_atom": 17, "magnetic_order": "none"}, "notes_on_the_results": {"notes": ["The free electrons' plasma energy is 8.79 eV (9.1 along a, 8.2 along b and 9.0 along c). The plasmon is given for light polarised along a, where the crystal conducts best. With the transitions between bands, the lowest plasmon lies at 11.76 eV, where that polarisation's ε₁ rises through zero and ε₂, with the free electrons' part, is 0.07.", "Up to 8 eV, the mean ε₂ of the transitions between bands has local peaks of 40 at 1.3 eV and 39 at 1.9 eV. For light polarised along a, the ε₂ of the transitions between bands is already over 1 at 0.3 eV, the lowest energy that is looked at, so no onset is given. A clear window, in which it stays under 1 just above the plasmon, is looked for only where the plasmon lies under 5 eV.", "At 633 nm, by axis, ε is −39 + 23i along a, −9.8 + 61i along b and −40 + 23i along c. Depending on the polarisation, it reflects 86% along a, 72% along b and 86% along c, a contrast of 14 points.", "Between 0.5 and 5 eV, a small sphere of it in water absorbs with its most prominent peak at 1.52 eV, where its cross-section for each volume is 11 μm² per μm³ and ε is −3.9 + 5.6i for the polarisation that absorbs most. By 5 eV that cross-section has risen further, to 89. The sphere's plasmon needs ε₁ near −3.5 and a small ε₂.", "From 1.56 eV to 1.91 eV, ε₁ is negative for one polarisation and positive for another. But to count as hyperbolic it has to be larger in size than ε₂ in both, and no such range is 0.05 eV wide. Within that stretch it comes nearest at 1.62 eV, where ε is −33 + 34i along a, 9.1 + 8.6i along b and −35 + 34i along c."]}, "run_times": {"this_property": ["r²SCAN single point with independent-particle optics (12 atoms, 288 k-points, 144-point k-mesh for the optics, 142 bands, k·p interpolation between the k-points): 4.0 min on 4 vCPUs (AMD EPYC)."]}}